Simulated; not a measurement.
{"formula": "YFe6Sn6", "space_group": "Immm", "property": "Bader charges", "method": {"name": "r²SCAN, with Bader's analysis of the density", "program": "our DFT code", "known_error": "In our tests on over 100 crystals, our DFT code's and VASP's mean charges of an element differed by 0.01 e in the median, and by about 0.3 e at most, in perchlorates, where our DFT code's match a calculation with all the electrons."}, "notes": ["Sites are numbered by element in the order of the structure's list, and are given only where an element's atoms differ by 0.05 e or more.", "A Bader charge is not an oxidation state: in a salt it's usually smaller, and in an alloy it also counts how the atoms share the space.", "Our own script averages the atoms' charges, and gives any maximum of the density on a bond between two like atoms of a non-metal or metalloid to those atoms.", "Electrons between the atoms, as in an electride, count as an atom's unless the density has a maximum there.", "The values leave out spin–orbit coupling.", "The remaining notes are on the crystal's structure and ground state.", "r²SCAN puts the magnetic metals Cr, Fe and Co too low in energy beside many of their compounds, so one that has been made can seem unstable, most of all where that element is among its competing phases. r²SCAN puts grey tin, the reference for Sn, about 0.1 eV per atom too far below white tin, the metal (against the real difference in Mehl et al., arXiv:2010.07168). So a metal's formation energy can be about 0.1 eV too high for each Sn atom, as our fit to measured intermetallics also finds, with a wide scatter. That changes its energy above the hull only where elemental Sn is a competing phase.", "r²SCAN can give a metal moments that are too large, or that the real one lacks, and can choose the wrong order."], "caution": "The crystal's structure or ground state is in some doubt; see the notes after the results.", "values": {"mean_charges_e": {"Y": 1.53, "Fe": 0.01, "Sn": -0.26}, "charges_of_unlike_sites_e": {"Sn1": -0.27, "Sn2": -0.52, "Sn3": -0.36, "Sn4": 0.0, "Sn5": -0.52, "Sn6": -0.16, "Sn7": 0.02, "Sn8": -0.28}, "mean_basin_volumes_Å3": {"Y": 15.4, "Fe": 13.7, "Sn": 21.6}}, "structure": {"cell": {"a": 5.421, "b": 8.966, "c": 28.097}, "sites": [["Y", "2a", 0, 0, 0], ["Y", "4j", 0.5, 0, 0.1696], ["Fe", "4h", 0, 0.2539, 0.5], ["Fe", "8k", 0.25, 0.25, 0.25], ["Fe", "8l", 0, 0.2472, 0.1668], ["Fe", "16o", 0.2495, 0.2469, 0.0833], ["Sn", "4g", 0, 0.3361, 0], ["Sn", "4i", 0, 0, 0.1121], ["Sn", "4i", 0, 0, 0.2242], ["Sn", "4i", 0, 0, 0.4448], ["Sn", "4j", 0.5, 0, 0.0563], ["Sn", "4j", 0.5, 0, 0.2807], ["Sn", "4j", 0.5, 0, 0.3904], ["Sn", "8l", 0, 0.1634, 0.3338]], "relaxed_in": "r²SCAN", "starting_structure": "a calculated one from the Materials Project"}, "ground_state": {"method": "r²SCAN", "program": "our DFT code", "energy_above_hull_meV_per_atom": 70, "magnetic_order": "antiferromagnetic", "kind_of_order_is_decided_in_this_method": false}, "notes_on_the_results": {"notes": ["The remaining notes are on the crystal's structure and ground state.", "The magnetic order is undecided, since the lowest states are too close to rank with confidence."]}, "run_times": {"this_property": ["Our DFT code, r²SCAN single point with Bader charges (78 atoms, 100 k-points, spin-polarised): 9.2 min on 32 vCPUs (AMD EPYC)."]}}